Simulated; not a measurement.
{"formula": "HfVGe", "space_group": "I4/mmm", "property": "phonon-limited electrical resistivity", "method": {"name": "An attempt at harmonic phonons and their coupling to the electrons by linear response in r²SCAN, without spin–orbit coupling, and then at the Boltzmann equation, whose result our own script scales to the converged plasma energy", "program": "dft", "known_error": "In our tests it gave 0.35 to 1.6 times the measured resistivities of 37 compounds, and typically 0.85 times."}, "caution": "Some of these results are doubtful; see the notes after them.", "structure": {"cell": {"a": 3.724, "c": 14.387}, "sites": [["Hf", "4e", 0, 0, 0.1769], ["V", "4c", 0, 0.5, 0], ["Ge", "4e", 0, 0, 0.3709]], "relaxed_in": "r²SCAN", "starting_structure": "a calculated one from the Materials Project"}, "values": {"resistivity_300K_microohm_cm": null}, "ground_state": {"method": "r²SCAN", "program": "dft", "energy_above_hull_meV_per_atom": 0, "magnetic_order": "antiferromagnetic"}, "notes_on_the_results": {"notes": ["No value is given. The ground state has moments, which a run in PBEsol didn't keep, and this calculation is of the crystal without them.", "The run's numbers follow all the same. They may be far off.", "The DFT code relaxed the crystal again in r²SCAN, where its volume is 1.2% smaller. Linear response gave its harmonic phonons and their coupling to the electrons, on a mesh that stands for a supercell 11 Å wide. The electrons' smearing of 0.4 eV, with which the phonons were calculated, can hide a weak charge-density wave. For the sums over the Fermi surface, the phonons and their coupling were interpolated onto a much denser mesh.", "By the Boltzmann equation, phonons give a perfect crystal 23.7 μΩ cm at 300 K, as the inverse of its mean conductivity. It is 20.2 in the plane of a and b, and 36.2 along c.", "Carriers, in r²SCAN: a plasma energy of 3.77 eV, 0.52 states per eV per atom at the Fermi level, and a root mean square speed of 0.41 × 10⁶ m/s. The plasma energy is a root mean square over directions. It is 4.08 in the plane of a and b, and 3.06 along c. The density of states is averaged over much less than 0.1 eV, and a mean over that range differs from it.", "Scattering: λ = 0.35, and λ_tr = 0.34 with each collision counted by how much it turns the current. Half of λ_tr comes from phonons under 22.9 meV. The lifetime, by Drude's formula, is 14.6 fs.", "In μΩ cm, the resistivity is 1207 λ_tr over the square of the plasma energy in eV, times 0.93 for how fully 300 K excites the phonons, and times 0.88 for the rest: the current favours the states that scatter least, and the bands change within kT of the Fermi level. With only the temperature and the phonons' excitation changed, as in Ziman's formula, it rises by 0.381% per K at 300 K, and falls to 2.94 μΩ cm at 77 K, where that formula errs high. Half of the resistivity at 77 K comes from phonons under 15.0 meV.", "The mean free path, weighted by the current, is 7.44 nm. A square wire 8 nm wide along a, the best of three directions at right angles, would have 41.0 μΩ cm, if its walls scatter every electron diffusely. Wires in other directions may differ: in our two tests on cubic metals, they gave up to 7% more in NiAl, and about twice as much in ReO₃.", "By Drude's formula, the resistivity is scaled from the plasma energy on the Fermi surface's mesh to the converged one. The mean free path isn't scaled, and its change with the mesh isn't given. With an eighth of the points on the mesh for the Fermi surface, the resistivity comes out 1% lower, and the wire's differs by 1%. The density of states on the mesh for the Fermi surface is 4% above the converged one, so λ is probably about as much too high. The figure that is given for the states at the Fermi level is the converged one, and not the mesh's. The phonons' own mesh wasn't refined. The phonons were calculated directly at none of the wavevectors that would double the primitive cell, so an instability there could be missed.", "The remaining notes are on the crystal's structure and ground state.", "Only some starts reach its moments, and DFT often gives such a metal moments that the real one lacks, so this one's may not be real."]}, "run_times": {"this_property": ["r²SCAN single point, 2 runs (6 atoms): 5 s (100 k-points) and 13 s (1,125 k-points) on 4 vCPUs (Intel Xeon 6975P-C).", "r²SCAN relaxation (6 atoms, 400 k-points, 6 steps): 9 s on 4 vCPUs (Intel Xeon 6975P-C).", "r²SCAN DFPT electron–phonon coupling with its ground state, Boltzmann resistivity and Eliashberg equations (6 atoms, 9×9×9 k-mesh, 3×3×3 q-mesh, 22×22×22 fine k- and q-mesh): 15 min on 60 vCPUs (AMD EPYC).", "Together these used 15 vCPU-hours."]}}